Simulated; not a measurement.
{"formula": "Be2B", "space_group": "Fm-3m", "property": "relaxed structure and ground state", "method": {"name": "r²SCAN", "program": "VASP 6.6.1", "in_general": "The crystal is relaxed with density functional theory in VASP, a plane-wave PAW code, using r²SCAN, a meta-GGA functional, with spin. DFT starts from a learned potential's guess (PET-MAD or PET-OMat) where that lies near the starting structure, and from the starting structure too where the guess goes far. A few collinear magnetic orders are tried wherever a moment survives, and the relaxation keeps the starting symmetry unless such an order lowers it. All this is at 0 K, for perfectly ordered crystals, without zero-point energy, spin–orbit coupling, a Hubbard U or long-range dispersion forces. VASP gives the energies, forces and stresses, and our own optimiser moves the atoms and the cell, with the stress corrected for the finite cutoff."}, "values": {"volume_Å3_per_atom": 7.98, "density_g_per_cm3": 2.0, "formation_energy_eV_per_atom": 0.05, "cohesive_energy_eV_per_atom": 4.54, "band_gap_eV": 0.0, "magnetic_order": "none"}, "structure": {"cell": {"a": 4.575}, "sites": [["Be", "8c", 0.25, 0.25, 0.25], ["B", "4a", 0, 0, 0]], "relaxed_in": "r²SCAN", "starting_structure": "a measured one from the Crystallography Open Database", "before_relaxation": {"space_group": "Fm-3m", "cell": {"a": 4.67}, "sites": [["Be", "8c", 0.25, 0.25, 0.25], ["B", "4a", 0, 0, 0]]}}, "measured": ["Measured at an unlisted temperature: a = 4.670 Å (Wyckoff, Crystal Structures, volume 1, 1963; COD 9009052). The relaxed volume is 6.0% smaller."], "notes_on_the_results": {"notes": ["Relaxed Be₂B: space group Fm-3m, 3 atoms in the primitive cell, 7.98 Å³ per atom, 2.00 g/cm³", "Neighbours: Be has 4 B at 1.98 Å and 6 Be at 2.29 Å [BeB₄ tetrahedron]. B has 8 Be at 1.98 Å [BBe₈ cube].", "Formation energy: 0.050 eV per atom, from hcp Be (space group P6_3/mmc) and α-rhombohedral B (space group R-3m).", "Magnetism: no moments survive from a start with parallel spins.", "Band gap (r²SCAN): none, so it is a metal. The density of states at the Fermi level, averaged over about 0.1 eV, is 0.24 per eV per atom."]}, "run_times": {"this_calculation": ["VASP, r²SCAN single point (3 atoms, 6×6×6 k-mesh, spin-polarised, light settings): 4 s on 4 vCPUs (AMD EPYC).", "The learned potential PET-OMat, finite-difference Hessian to precondition DFT's relaxation (3 atoms): 9 s on 4 vCPUs (AMD EPYC).", "VASP, r²SCAN relaxation, 2 runs (3 atoms): 3 s (9×9×9 k-mesh, 1 step) and 11 s (17×17×17 k-mesh, 2 steps) on 4 vCPUs (AMD EPYC).", "VASP, r²SCAN single point with band energies (3 atoms, 12×12×12 k-mesh, bands at 145 k-points): 7 s on 4 vCPUs (AMD EPYC).", "Together these used 2.3 vCPU-minutes."]}}